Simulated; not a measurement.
{"formula": "AgCr(SeO3)2", "space_group": "Pna2_1", "property": "refractive index and optical absorption", "method": {"name": "r²SCAN+U by independent particles, moved to HSE06's gap, without excitons, local fields, phonons or spin–orbit coupling", "program": "dft", "known_error": "We have no test on magnets, and in our tests on 54 other crystals with direct gaps over 1.2 eV, it missed the refractive index measured below the gap by 3% on average."}, "notes": ["In a magnet one shift for all transitions is crude, and those within an ion's own shell, which colour many such crystals, are missing.", "The onsets share the error of HSE06's gap. In our tests on 44 magnetic insulators of 3d metals, HSE06 missed the measured gap, mostly an edge of absorption, by 0.7 eV on average, and was usually too wide.", "The remaining notes are on the crystal's structure and ground state.", "In our tests on oxides, the gap in r²SCAN with a U missed measured ones by 0.5 eV on average, and was about as often too wide as too narrow.", "r²SCAN+U can choose the wrong magnetic order, or give one to a crystal that really has none."], "caution": "The crystal's structure or ground state is in some doubt; see the notes after the results.", "values": {"refractive_index_at_long_wavelengths": 2.0, "electronic_permittivity": 3.99, "refractive_index_at_589_nm": 2.05, "refractive_index_at_589_nm_by_polarisation": {"along a": 2.0, "along b": 2.09, "along c": 2.05}, "birefringence_at_long_wavelengths": 0.075, "birefringence_at_589_nm": 0.085, "abbe_number": 29, "onset_of_direct_absorption_at_1_per_μm_eV": 4.37, "onset_above_band_gap_eV": 0.5, "onset_of_direct_absorption_at_10_per_μm_eV": 5.09, "direct_absorption_at_589_nm_per_μm": 0, "efficiency_of_an_ideal_solar_cell_0.5_μm_thick_by_direct_absorption_percent": 0.0}, "structure": {"cell": {"a": 13.837, "b": 5.229, "c": 7.608}, "sites": [["Ag", "4a", 0.1204, 0.1225, 0], ["Cr", "4a", 0.126, 0.792, 0.4876], ["Se", "4a", 0.0296, 0.305, 0.6732], ["Se", "4a", 0.2197, 0.2737, 0.3044], ["O", "4a", 0.0122, 0.5817, 0.5578], ["O", "4a", 0.0379, 0.0922, 0.5017], ["O", "4a", 0.0866, 0.7577, 0.2348], ["O", "4a", 0.1647, 0.8361, 0.7392], ["O", "4a", 0.2132, 0.4893, 0.4759], ["O", "4a", 0.2386, -0.0021, 0.4162]], "relaxed_in": "r²SCAN+U (U = 1 eV on Cr)", "starting_structure": "a guess, made by putting other elements into another crystal's structure, and relaxing or resizing it with learned potentials"}, "ground_state": {"method": "r²SCAN+U", "program": "dft", "energy_above_hull_meV_per_atom": 0, "magnetic_order": "antiferromagnetic", "kind_of_order_is_decided_in_this_method": false}, "notes_on_the_results": {"notes": ["Every transition is moved up by 1.22 eV, which makes the least direct gap 3.89 eV, as in HSE06. That is also its band gap, to within 0.02 eV.", "The transition across r²SCAN+U's least direct gap, at Γ, is forbidden or nearly so: its Kane energy 2|p|²/m is under 0.01 eV. The first transition at that point whose mean Kane energy is 1 eV or more lies 1.85 eV higher.", "Direct absorption that is under 1 per μm, but can still matter in a thick piece, begins at the least direct gap of 3.89 eV.", "The polarisations' onsets lie close together: their spread, from where one reaches 1 per μm to where all do, is 0.07 eV.", "Up to 11 eV, the mean ε₂, smoothed by 0.1 eV, has a peak of 5.2 at 7.4 eV.", "The remaining notes are on the crystal's structure and ground state.", "The magnetic order is undecided, since the lowest states are too close to rank with confidence.", "The gap depends on the order: in r²SCAN+U and on the same k-points, another state, with a net moment of 3.0 μB per formula unit, has a gap that is 0.31 eV narrower."]}, "run_times": {"this_property": ["HSE06 single point with band energies (40 atoms, 18 k-points, bands at 7 k-points, spin-polarised): 3.2 min on 32 vCPUs (Intel Xeon).", "r²SCAN+U single point with independent-particle optics (40 atoms, 80 k-points, 40-point k-mesh for the optics, 340 bands, k·p interpolation between the k-points, spin-polarised): 5.8 min on 16 vCPUs (Intel Xeon).", "r²SCAN+U single point with independent-particle optics (40 atoms, 80 k-points, 1 k-point for the optics, 82 empty bands, spin-polarised): 5.5 min on 16 vCPUs (Intel Xeon).", "Together these used 4.7 vCPU-hours."]}}